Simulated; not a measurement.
{"formula": "RbYbS2", "space_group": "R-3m", "property": "dielectric response", "method": {"name": "PBEsol+U (U = 5.4 eV on Yb) perturbation theory, at 0 K", "program": "dft", "known_error": "In our tests of PBEsol on magnetic insulators, nearly all with a U, the electronic permittivity was typically 17% above the measured one (17 crystals, whose mean errors ran from 5 to 40%), and the static one typically 15% off, mostly too high, and at worst by about 43% (19, many measured at room temperature)."}, "notes": ["HSE06, or a U, can also open a gap in a crystal that is really a metal, and an insulator's response then doesn't apply to it.", "The remaining notes are on the crystal's structure and ground state.", "r²SCAN binds trivalent Yb too weakly, by about 0.6 eV for each Yb atom beyond its usual error, and divalent YbCl₂ by 0.4, in our tests against measurement. It also puts Yb's filled 4f levels too high, which narrows the gap of a compound of divalent Yb or closes it.", "r²SCAN+rVV10 can give a metal moments that are too large, or that the real one lacks, and can choose the wrong order."], "caution": "Some of these results are doubtful; see the notes after them.", "structure": {"cell": {"a": 4.018, "c": 22.567}, "sites": [["Rb", "3a", 0, 0, 0], ["Yb", "3b", 0, 0, 0.5], ["S", "6c", 0, 0, 0.2298]], "relaxed_in": "r²SCAN+rVV10", "starting_structure": "a measured one from the Crystallography Open Database"}, "values": {"static_permittivity": null, "electronic_permittivity": null, "ionic_permittivity": null, "refractive_index": null, "principal_refractive_indices": null, "birefringence": null, "reflectance_below_the_gap": null, "electronic_polarisability_Å3_per_formula_unit": null, "static_permittivity_tensor": null, "electronic_permittivity_tensor": null, "born_charges_e": null, "infrared_active_frequencies_cm-1": null, "permittivity_that_each_adds": null, "other_optical_frequencies_cm-1": null, "highest_polar_longitudinal_frequency_cm-1": null}, "ground_state": {"method": "r²SCAN+rVV10", "program": "dft", "energy_above_hull_meV_per_atom": 1, "magnetic_order": "antiferromagnetic"}, "notes_on_the_results": {"notes": ["No permittivity is given. In r²SCAN+rVV10 the gap is under 0.3 eV, so the crystal was relaxed again in PBEsol+U, with a U of 5.4 eV on Yb. These results are for that crystal, and the structure that is given is the one from which it began. The new cell is 1.8% smaller. In PBEsol+U the crystal has no gap, so it screens a steady field completely.", "The crystal has no gap in r²SCAN+rVV10, and a separate run found one of 2.25 eV in HSE06. That gap is without spin–orbit coupling, which could narrow or close it.", "The remaining notes are on the crystal's structure and ground state.", "With an open 4f shell on Yb, the crystal may really have a gap: in our tests r²SCAN left none in NaYbS₂, to which HSE06 gave 2.2 eV."]}, "run_times": {"this_property": ["PBEsol+U single point, 4 runs (16 atoms, spin-polarised): from 7 s (16 k-points, light settings) to 49 s (24 k-points) on 4 vCPUs, summing to 92 s.", "PBEsol+U single point (16 atoms, 252 k-points, spin-polarised): 34 s on 16 vCPUs (AMD EPYC).", "PBEsol+U search for the lowest filling of the orbitals, 2 runs (16 atoms, 6 k-points, spin-polarised, light settings): 8 s to 3.3 min each on 4 vCPUs (Intel Xeon).", "PBEsol+U relaxation (16 atoms, 120 k-points, spin-polarised, 5 steps): 2.3 min on 16 vCPUs (Intel Xeon).", "PBEsol+U single point with band energies, 2 runs (16 atoms, 252 k-points, spin-polarised): 40 s (bands at 20 k-points) and 48 s (bands at 198 k-points) on 16 vCPUs.", "Together these used 90 vCPU-minutes."]}}